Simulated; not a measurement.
{"formula": "C10H8N6Se2Zn", "space_group": "Cmce", "property": "doping limits", "method": {"name": "r²SCAN+rVV10 supercells of the charged native defects, at one k-point, corrected for their size, and set against HSE06's band edges", "program": "VASP 6.6.1, with our DFT code for the band edges and the permittivity, and pydefect 0.10.1 for the correction", "known_error": "Where two crystals' limits differed by 0.75 eV or more, the one with the lower value had reached the higher measured carrier density in 26 of 26 p-type pairs, mostly against three oxides, and 36 of 47 n-type ones, and in wide gaps the limits can be too hopeful by 0.7 eV or more."}, "notes": ["A limit is the Fermi level at which the first of these native defects costs nothing, and says nothing of whether a dopant dissolves or is shallow.", "The remaining notes are on the crystal's structure and ground state.", "The gap in r²SCAN+rVV10 is typically 20 to 30% too narrow, by our tests."], "caution": "Some of these results are doubtful; see the notes after them.", "values": {"host_band_gap_eV": 3.03, "p_type_limit_above_valence_band_eV": null, "n_type_limit_below_conduction_band_eV": null, "growth_for_these_limits": "the only one that competing phases leave"}, "structure": {"cell": {"a": 9.405, "b": 15.651, "c": 8.78}, "sites": [["Zn", "4a", 0, 0, 0], ["C", "8e", 0.25, 0.0254, 0.25], ["C", "8e", 0.25, 0.1962, 0.25], ["C", "8f", 0, 0.1194, 0.7293], ["C", "16g", 0.1728, 0.15, 0.1445], ["N", "8f", 0, 0.1021, 0.86], ["N", "16g", 0.1672, 0.0645, 0.1482], ["H", "8e", 0.25, 0.2654, 0.25], ["H", "8e", 0.25, 0.4563, 0.25], ["H", "16g", 0.1129, 0.1814, 0.0553], ["Se", "8f", 0, 0.1435, 0.5339]], "relaxed_in": "r²SCAN+rVV10", "starting_structure": "a measured one from the Crystallography Open Database"}, "ground_state": {"method": "r²SCAN+rVV10", "program": "our DFT code", "energy_above_hull_meV_per_atom": 270, "magnetic_order": "none"}, "notes_on_the_results": {"notes": ["The limits are from vacancies of Zn, C, N, H and Se; the vacancies of whole C₄N₂H₄ and SeCN groups; interstitial Zn, C, N, H and Se; the antisites Zn on C, Zn on N, Zn on H, Zn on Se, C on Zn, C on N, C on H, C on Se, N on Zn, N on C, N on H, N on Se, H on Zn, H on C, H on N, H on Se, Se on Zn, Se on C, Se on N and Se on H. Of the sites of C, only three were calculated. Net charges are in brackets, with any spin. The elements' usual charges are no guide here, so each is taken with its electrons paired at growing charges of both signs, up to one that is too great for it, and beyond 4 only as far as its ions' full charges lead. Unpaired electrons are tried where one of those states has a level for them. A listed state needn't be the defect's stable one anywhere in the gap, and at a high charge may include carriers that the host traps beside it. A defect that rebuilds its bonds in a way that wasn't calculated may cost less, which would make a limit too hopeful. No group was calculated as an interstitial. The supercell has 108 atoms, and its images lie 9.4 Å apart. There, at one mean-value k-point, away from Γ, VASP relaxed 524 defect structures with PBEsol, and then, with r²SCAN+rVV10, each defect's best at each charge that it held. A relaxation stops, often at its first step in the second functional, once it is predicted to gain under 4 meV more in the first or 8 meV in the second, and that gain is counted. One that runs out of steps may have up to 50 meV left. The size correction (after Kumagai and Oba) uses a static permittivity of 3.9 to 5.6 by axis.", "Aligned by the mean electrostatic potential, HSE06's valence-band top lies 0.35 eV below r²SCAN+rVV10's, and its conduction-band bottom 0.45 eV above r²SCAN+rVV10's, whose gap is 2.23 eV with the supercell's settings. HSE06 can make a gap this wide too narrow, and both limits too hopeful. In our tests the limits were up to 0.7 eV too hopeful in main-group oxides and nitrides, and the gaps fell shortest in salts, while those of titanates and a tantalate were about right. The chemical potentials are bounded by the crystal's competing phases, calculated in our DFT code with r²SCAN+rVV10 at 0 K, and by H₂ and N₂ at 1000 K and 1 bar, with free energies from CODATA and the NIST-JANAF tables. Any lower form of its own formula is ignored. These energies put the crystal 270 meV per atom above its competing phases of other formulas, so it is taken as level with them, which narrows the chemical potentials' range or fixes them. No growth is in equilibrium with so unstable a crystal. Its own atoms' chemical potentials are on average 0.27 eV higher than those that are used, and one element's may be many times that, which could shift a limit either way.", "p-type limit: not settled, since a calculation gave no energy for the N vacancy (3+), the C₄N₂H₄ vacancy (4+), interstitial Zn (4+) and C on Se (2+), which might pin first. The structures that did settle put it at 1.54 eV or more, counted from the valence-band top into the gap. With the Fermi level at that value, the SeCN vacancy (+) costs nothing. This is with chemical potentials, counted from the elements at 0 K, of −1.53 eV for Zn, 0.00 eV for C, −0.13 eV for N, −0.44 eV for H and −0.13 eV for Se, in equilibrium with elemental C, solid NH₃ from the Materials Project, solid ZnSe from the Materials Project, solid C₃H₆N₆ and solid Zn(NH₃)₂Se₄ from the Materials Project. By these energies the crystal can't form from H₂ and N₂ at 1000 K and 1 bar (−0.71 eV for H and −1.03 eV for N).", "In that growth, with the Fermi level at the valence-band top, the formation energies, in the order in which the donors would pin it, are −1.54 eV for the SeCN vacancy (+), −0.95 eV for interstitial H (+), −0.89 eV for N on C (+), −0.28 eV for H on Se (+), 0.31 eV for the H vacancy (+), 0.32 eV for H on C (+), 0.90 eV for the H vacancy (2+, spin 1/2), 0.99 eV for interstitial Zn (2+), 1.10 eV for interstitial Se (2+), 0.59 eV for Se on H (+), 1.22 eV for Zn on Se (2+), 0.61 eV for interstitial Se (+, spin 1/2), 0.69 eV for the N vacancy (+), 0.69 eV for Se on N (+), 1.39 eV for the C vacancy (2+), 2.11 eV for the H vacancy (3+), 0.79 eV for Zn on N (+), 1.60 eV for Se on C (2+), 1.75 eV for C on H (2+, spin 1/2), 0.89 eV for the C vacancy (+, spin 1/2), 0.93 eV for Zn on H (+), 1.89 eV for H on N (2+), 3.10 eV for Se on C (3+, spin 1/2), 3.17 eV for Se on H (3+), 2.24 eV for N on H (2+), 5.12 eV for Se on C (4+), 2.70 eV for C on Zn (2+), 4.09 eV for interstitial N (3+), 2.83 eV for Se on Zn (2+), 2.96 eV for interstitial N (2+, spin 1/2), 4.46 eV for Zn on N (3+), 3.19 eV for interstitial C (2+), 1.68 eV for C on H (+), 3.58 eV for Zn on N (2+, spin 1/2), 1.80 eV for N on H (+, spin 1/2), 2.04 eV for interstitial Zn (+, spin 1/2), 2.17 eV for Se on C (+, spin 1/2), 2.18 eV for Zn on Se (+, spin 1/2), 2.38 eV for H on N (+, spin 1/2), 2.45 eV for interstitial N (+), 2.59 eV for interstitial C (+, spin 1/2), 2.84 eV for Se on Zn (+, spin 1/2), 3.34 eV for C on N (+) and 3.42 eV for C on Zn (+, spin 1/2). Where a defect costs more at a greater charge, by these energies it never takes that charge with the Fermi level in the gap. For a lower form of the C vacancy (2+), the C vacancy (4+), the C₄N₂H₄ vacancy (2+), a lower form of interstitial Zn (2+), interstitial Se (4+), Zn on C (2+), Zn on C (4+), a lower form of Zn on N (3+), C on N (3+), C on H (3+), N on Zn (+), H on C (3+), H on N (4+) and a lower form of Se on C (4+) there is only a rough estimate from PBEsol, by which each would pin the Fermi level later. Around the SeCN vacancy (+), its 4 nearest H (at first 2.69 to 2.93 Å away) move about 0.05 Å inwards, and its nearest Zn (at first 3.21 Å away) moves about 0.25 Å outwards, counted from where the group's middle was.", "n-type limit: not settled, since the atoms didn't settle around one form of the C vacancy (2−) and one form of the H vacancy (−), which might pin first. The structures that did settle put it at 0.42 eV or more, counted from the conduction-band bottom into the gap. With the Fermi level at that value, H on C (−) costs nothing. This is in the same growth.", "In that growth, with the Fermi level at the conduction-band bottom, the formation energies, in the order in which the acceptors would pin it, are −0.42 eV for H on C (−), −0.01 eV for interstitial H (−), 0.13 eV for the N vacancy (−), 0.89 eV for N on H (2−), 1.13 eV for N on C (2−, spin 1/2), 0.57 eV for N on Se (−), 0.60 eV for C on N (−), 0.63 eV for Se on H (−), 1.30 eV for the C vacancy (2−), 0.65 eV for N on C (−), 0.66 eV for H on Zn (−), 0.67 eV for N on H (−, spin 1/2), 2.43 eV for N on C (3−), 1.84 eV for Se on C (2−), 3.32 eV for H on C (3−), 1.15 eV for the C vacancy (−, spin 1/2), 1.44 eV for Se on C (−, spin 1/2), 1.47 eV for the H vacancy (−), 3.01 eV for interstitial C (2−), 3.23 eV for C on Se (2−), 3.55 eV for Zn on C (2−), 2.04 eV for interstitial Se (−, spin 1/2), 2.23 eV for Se on N (−), 5.10 eV for C on Zn (2−), 2.56 eV for interstitial C (−, spin 1/2), 2.57 eV for interstitial N (−), 2.71 eV for C on H (−), 2.77 eV for C on Se (−, spin 1/2), 3.03 eV for Zn on H (−), 3.42 eV for Zn on C (−, spin 1/2), 3.92 eV for C on Zn (−, spin 1/2) and 4.87 eV for Zn on N (−). Where a defect costs more at a greater charge, by these energies it never takes that charge with the Fermi level in the gap. For the Zn vacancy (2−), interstitial Zn (2−), interstitial Se (2−), a lower form of C on H (−), N on Zn (−), Se on Zn (2−), a lower form of Se on C (2−) and a lower form of Se on N (−) there is only a rough estimate from PBEsol, by which each would pin the Fermi level later. H on C (−) has 1 H at 0.75 Å, where C had 1 H at 1.08 Å, and lies 1.4 Å off the site, and 3 H atoms have moved 0.8 to 1.0 Å off their sites.", "The Zn vacancy (2+), the Se vacancy (2+), the SeCN vacancy (3+), the SeCN vacancy (2+), interstitial C (4+), interstitial C (3+), interstitial H (3+), interstitial H (2+), interstitial Se (6+), Zn on N (5+), Zn on N (4+), Zn on H (3+), Zn on Se (4+), C on Zn (4+), C on N (5+), C on N (2+), C on Se (4+), N on Zn (3+), N on Zn (2+), N on C (3+), N on C (2+), N on H (4+), N on Se (+), H on Zn (+), H on Se (3+), H on Se (2+), Se on Zn (4+), Se on Zn (3+), Se on N (3+), Se on N (2+), Se on H (5+) and Se on H (2+) are left out, since each doesn't hold that charge here, and takes electrons from the valence band or from distant atoms. The Zn vacancy (4−), the Zn vacancy (3−), the C vacancy (4−), the C vacancy (3−), the N vacancy (3−), the N vacancy (2−), the H vacancy (3−), the H vacancy (2−), the Se vacancy (2−), the Se vacancy (−), the C₄N₂H₄ vacancy (2−), the C₄N₂H₄ vacancy (−), the SeCN vacancy (−), interstitial Zn (4−), interstitial Zn (3−), interstitial C (4−), interstitial C (3−), interstitial N (3−), interstitial N (2−), interstitial H (3−), interstitial H (2−), interstitial Se (4−), interstitial Se (3−), Zn on C (4−), Zn on C (3−), Zn on N (3−), Zn on N (2−), Zn on H (3−), Zn on H (2−), Zn on Se (2−), Zn on Se (−), C on Zn (4−), C on Zn (3−), C on N (3−), C on N (2−), C on H (3−), C on H (2−), C on Se (4−), C on Se (3−), N on Zn (3−), N on Zn (2−), N on C (5−), N on C (4−), N on H (4−), N on H (3−), N on Se (3−), N on Se (2−), H on Zn (3−), H on Zn (2−), H on C (2−), H on N (2−), H on N (−), H on Se (−), Se on Zn (4−), Se on Zn (3−), Se on C (4−), Se on C (3−), Se on N (3−), Se on N (2−), Se on H (3−) and Se on H (2−) are left out, since each doesn't hold that charge here, and gives electrons to the conduction band or to distant atoms. Whether a defect holds a charge was tested only in PBEsol or r²SCAN, so a state that is left out might be held with the Fermi level between r²SCAN's band edge and HSE06's. One of the runs for each of interstitial C (2+), interstitial C (4+), interstitial N (3+), interstitial H (3+), interstitial Se (2+), interstitial Se (4+), Zn on C (2+), Zn on N (5+), Zn on H (3+), C on Zn (4+), C on N (3+), C on N (5+), C on H (3+), C on Se (4+), N on C (3+), N on H (2+), N on H (4+), H on Zn (+), H on C (3+), Se on Zn (4+), Se on C (4+), Se on N (3+), Se on H (5+), the C vacancy (2−), the C vacancy (4−), interstitial C (2−), N on Zn (3−), N on H (2−), H on C (−) and H on C (3−) gave no usable energy, so a cheaper form may have been missed. A hole or an electron in a wide orbital that is made of a band's own states is taken to move with that band's edge from r²SCAN to HSE06. The formation energies above include that change, which is 0.71 eV for C on N (+), 0.71 eV for Se on C (4+), 0.35 eV for Se on C (3+, spin 1/2), 0.71 eV for Se on H (3+), 0.91 eV for C on Zn (2−), 0.91 eV for N on C (3−) and 0.45 eV for N on C (2−, spin 1/2).", "The remaining notes are on the crystal's structure and ground state.", "Its volume ends 6% smaller and its cell's b ends 6% shorter than in the measured structure from which it began. The calculation leaves out thermal and zero-point expansion."]}, "run_times": {"this_property": ["Our DFT code, r²SCAN single point (54 atoms, 16 k-points): 18 s on 4 vCPUs (AMD EPYC).", "Our DFT code, r²SCAN single point (54 atoms, 72 k-points): 13 s on 16 vCPUs (AMD EPYC).", "Our DFT code, r²SCAN single point with band energies, 3 runs (54 atoms): from 12 s (36 k-points, bands at 4 k-points) to 19 s (16 k-points, bands at 59 k-points) on 16 vCPUs (AMD EPYC), summing to 48 s.", "Our DFT code, HSE06 single point with band energies (54 atoms, 3×3×3 k-mesh, bands at 4 k-points): 4.2 min on 32 vCPUs (AMD EPYC).", "Our DFT code, r²SCAN DFPT Γ-point phonons, permittivity and Born charges with their ground state (54 atoms, 3×3×3 k-mesh, further k-points of its own for the field's response): 2.5 min on 16 vCPUs (AMD EPYC).", "pydefect, finite-size charge corrections, 560 runs: 1 to 7 s each on 4 vCPUs, summing to 23 min.", "Our DFT code, r²SCAN DFPT permittivity and Born charges with their ground state (54 atoms, 3×3×3 k-mesh, further k-points of its own for the field's response): 79 s on 16 vCPUs (Intel Xeon).", "Our DFT code, RPA@r²SCAN dielectric matrix at one q-point with its ground state (54 atoms, 1 k-point, 2,696 empty bands, 100 eV screening cutoff): 2.6 min on 16 vCPUs (Intel Xeon).", "Our DFT code, DD-RSH-CAM single point (54 atoms, 3×3×3 k-mesh): 3.8 min on 32 vCPUs (Intel Xeon).", "Our DFT code, DD-RSH-CAM's screened stand-in single point with band energies (54 atoms, 3×3×3 k-mesh, bands at 4 k-points): 6.4 min on 32 vCPUs (Intel Xeon).", "Its runs, timed or not, include those on the perfect crystal, and any on an element, but not those behind its hull of competing phases."]}}